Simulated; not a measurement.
{"formula": "CaMgAuGa", "space_group": "Amm2", "property": "optical response and colour of a metal", "method": {"name": "r²SCAN", "program": "dft", "known_error": "In our tests on 21 metals, its reflectance near 633 nm missed the measured one by 4 percentage points in the median, but by 19 to 28 in copper, TiN and AuAl₂, and in an earlier test by 38 in VN."}, "notes": ["The spectrum is that of independent particles, without local fields or spin–orbit coupling. The free electrons' damping isn't calculated, but taken as 0.1 eV. The transitions between bands are smeared by 0.1 eV, and their lifetimes, which would smooth peaks and dips, are left out.", "A reflectance is a flat surface's at normal incidence, and the colour is that of its mirror reflection in daylight. They and ε are means over polarisations. The film is free-standing and has that mean ε, and the sunlight is AM1.5G. The sphere is far smaller than the wavelength, and a value for a range is a mean over photon energy. The dip is the lowest clear local minimum from 390 to 750 nm, and its place is only rough.", "r²SCAN puts the filled d bands of Au too high, so any transitions from them begin too low, in a true metal by some tenths of an eV.", "The lowest plasmon is taken as the first energy at which ε₁ rises through zero with an ε₂ under 2, or under 5 if that zero is sharp. The strongest peak of energy loss can lie far higher. Over 8 eV ε₁ often grazes zero, so the plasmon can be many eV wide, and another zero could have counted. Its energy hasn't been tested against measurement."], "values": {"unscreened_plasma_energy_of_free_electrons_eV": 4.28, "least_unscreened_plasma_energy_over_polarisations_eV": 3.77, "polarisation_of_plasmon_and_onset": "along b", "lowest_plasmon_eV": 11.32, "interband_onset_eV": null, "reflectance_percent": {"450 nm": 61, "550 nm": 55, "633 nm": 52, "650 nm": 53}, "permittivity_at_633_nm": {"ε1": -1.1, "ε2": 17}, "dip_in_reflectance": {"wavelength_nm": 620, "reflectance_percent": 52}, "interband_ε2": {"0.5 eV": 67, "0.75 eV": 51, "1 eV": 35, "1.25 eV": 23, "1.5 eV": 17, "2 eV": 17, "3 eV": 11, "5 eV": 3.3}, "plasmonic_quality_−ε1/ε2_at_633_nm": 0.07, "colour_CIELAB": {"L*": 79, "a*": 0, "b*": -6, "C*": 6}, "sunlight_absorbed_by_an_opaque_piece_percent": 37, "daylight_through_a_10_nm_film_percent": 24, "width_of_hyperbolic_range_eV": 0.0, "absorption_of_a_small_sphere_in_water_um2_per_um3": {"400 to 700 nm": 17, "700 to 1350 nm": 6.2}, "mean_interband_ε2_from_800_to_2500_nm": 37}, "structure": {"cell": {"a": 7.571, "b": 4.389, "c": 10.345}, "sites": [["Ca", "2a", 0, 0, 0], ["Ca", "2b", 0.5, 0, 0.1361], ["Mg", "4c", 0.1999, 0, 0.717], ["Au", "2a", 0, 0, 0.2887], ["Au", "2b", 0.5, 0, 0.8548], ["Ga", "4c", 0.309, 0, 0.4267]], "relaxed_in": "r²SCAN", "starting_structure": "a calculated one from the Open Quantum Materials Database"}, "ground_state": {"method": "r²SCAN", "program": "dft", "energy_above_hull_meV_per_atom": 65, "magnetic_order": "none"}, "notes_on_the_results": {"notes": ["The free electrons' plasma energy is 4.28 eV (4.5 along a, 4.5 along b and 3.8 along c). The plasmon is given for light polarised along b, where the crystal conducts best. With the transitions between bands, the lowest plasmon lies at 11.32 eV, where that polarisation's ε₁ rises through zero and ε₂, with the free electrons' part, is 0.82.", "For light polarised along b, the ε₂ of the transitions between bands is already over 1 at 0.3 eV, the lowest energy that is looked at, so no onset is given. A clear window, in which it stays under 1 just above the plasmon, is looked for only where the plasmon lies under 5 eV.", "At 633 nm, by axis, ε is −5.1 + 15i along a, −0.88 + 19i along b and 2.7 + 15i along c. Depending on the polarisation, it reflects 57% along a, 54% along b and 46% along c, a contrast of 10 points by the unrounded values.", "Between 0.5 and 5 eV, a small sphere of it in water absorbs with its most prominent peak at 4.76 eV, where its cross-section for each volume is 139 μm² per μm³ and ε is −3.3 + 2.6i for the polarisation that absorbs most. The sphere's plasmon needs ε₁ near −3.5 and a small ε₂.", "From 1.79 eV to 2.33 eV, ε₁ is negative for one polarisation and positive for another, and that is the widest of several such stretches. But to count as hyperbolic it has to be larger in size than ε₂ in both, and no such range is 0.05 eV wide. Within that stretch it comes nearest at 2.00 eV, where ε is −4.5 + 15i along a, −0.76 + 20i along b and 2.9 + 16i along c."]}, "run_times": {"this_property": ["r²SCAN single point with independent-particle optics (8 atoms, 400 k-points, 200-point k-mesh for the optics, 114 bands, k·p interpolation between the k-points): 94 s on 4 vCPUs (Intel Xeon)."]}}